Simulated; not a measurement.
{"formula": "ScFe3C", "space_group": "Pm-3m", "property": "altermagnetism and spin splitting", "method": {"name": "r²SCAN", "program": "dft", "known_error": "Its classing of a given order agreed with a second analysis for all 137 antiferromagnets in our tests, so it is as sure as the calculated order and structure."}, "notes": ["In the calculated order, spins are opposed in half of the Fe–Fe pairs at 2.77 Å and in all at 3.91 Å. The real crystal's pattern can be another.", "The remaining notes are on the crystal's structure and ground state.", "r²SCAN puts the magnetic metals Cr, Fe and Co too low in energy beside many of their compounds, so one that has been made can seem unstable, most of all where that element is among its competing phases.", "A non-collinear magnetic order, of which none was calculated, may be lower.", "r²SCAN can give a metal moments that are too large, or that the real one lacks, and can choose the wrong order."], "caution": "The crystal's structure or ground state is in some doubt; see the notes after the results.", "values": {"is_altermagnet": false, "largest_spin_moment_within_a_sphere_μB": 2.02}, "structure": {"cell": {"a": 3.915}, "sites": [["Sc", "1a", 0, 0, 0], ["Fe", "3c", 0, 0.5, 0.5], ["C", "1b", 0.5, 0.5, 0.5]], "relaxed_in": "r²SCAN", "starting_structure": "a calculated one from the Alexandria database"}, "ground_state": {"method": "r²SCAN", "program": "dft", "energy_above_hull_meV_per_atom": 243, "magnetic_order": "antiferromagnetic", "kind_of_order_is_decided_in_this_method": false}, "notes_on_the_results": {"notes": ["It isn't an altermagnet, since a translation takes one spin's atoms to the other's, which makes the two spins' bands the same at every k-point. None of the orders that were searched is one.", "The remaining notes are on the crystal's structure and ground state.", "The magnetic order is undecided, since the lowest states are too close to rank with confidence.", "In its magnetic order, a distortion strains the crystal by up to 2.5%, which is averaged out in the structure that is given."]}}